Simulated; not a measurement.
{"material": "amorphous Ga₃₅Zr₂₅In₂₃Zn₁₇ oxide", "family": "amorphous oxide semiconductors", "design": {"base": "Ga", "second": "Zr", "second_percent": 25, "third": "In", "third_percent": 23, "fourth": "Zn", "fourth_percent": 17}, "nominal_atomic_percent": {"Ga": 13.78, "In": 9.06, "O": 60.63, "Zn": 6.69, "Zr": 9.84}, "method": "One cell of this glass, which learned potentials quenched from the melt and DFT then relaxed. One cell's values scatter about the glass's. Springs kept the hot anions from pairing. So fast a quench leaves more disorder than a real glass has, and the composition may really crystallise or unmix. VASP then calculated the cells in r²SCAN+rVV10 at one k-point, without spin. A cell counts as relaxed if no force is over 0.15 eV/Å. A learned potential proposes how the ions follow a strain or a field, and directions in which it slides are pinned. That can leave one cell's modulus a fifth too high. The moduli are Voigt's averages, an upper bound. Neighbours are counted within 1.32 times the cation's usual distance to its three nearest anions, and their means are over the cations. The mean bond length averages each kind of bond's median. The formation energy is from the elements' crystals and molecules, whose runs had their own cutoff and k-meshes, with no correction. The electrons' responses are plain r²SCAN's. The spectrum is of independent electrons on a finer mesh, with the empty bands raised by HSE06's shift. Tauc's line is fitted where α is 30,000 to 200,000 per cm, and no gap is given where it ends well below the cells' lowest transitions. The index is at 633 nm, from ε∞ in a finite field, with that spectrum's dispersion.", "check_against_measurements": {"summary": "Against measurements on dense films and bulk glasses of oxides and oxynitrides, this method's mean error, and its root-mean-square error in a change, were: density 1% low and 5% (45 cases); Young's modulus 18% low and 21% (29 cases); index 1% high and 3% (34 cases); dielectric constant κ 3% low and 37% (76 cases); Tauc gap 13% low and 23% (31 cases, and 1 with no value). Over amorphous materials of all sorts, they were 1% high and 2% for 50 bond lengths, and 1% high and 13% for 53 coordination numbers. No formation energy or thermal conductivity was compared.", "properties": {"density": {"bar": "met", "least_change_taken_as_resolved": "12%"}, "Young's modulus": {"bar": "missed, with an error in a change of 21% (23% among films), against a bar of 11% and 64% for predicting no change", "least_change_taken_as_resolved": "26%"}, "refractive index": {"bar": "missed, with an error in a change of 4.1% among films, against a bar of 3.5% and 19% for predicting no change", "least_change_taken_as_resolved": "7%"}, "dielectric constant κ": {"bar": "missed, with an error in a change of 37% (45% among films), against a bar of 15% and 90% for predicting no change", "least_change_taken_as_resolved": "57%"}, "mean bond length": {"bar": "missed, with an error in a change of 2.7% among films, against a bar of 2% and 22% for predicting no change", "least_change_taken_as_resolved": "4%"}, "mean coordination number": {"bar": "missed, with an error in a change of 13% (15% among films), against a bar of 10% and 69% for predicting no change", "least_change_taken_as_resolved": "17%"}}}, "atoms_in_the_cell": {"Ga": 15, "In": 9, "O": 62, "Zn": 6, "Zr": 10}, "density_g_per_cm3": 5.898, "mean_coordination": 5.5, "mean_bond_length_angstrom": 2.069, "formation_energy_ev_per_atom": -2.346, "static_dielectric_constant": 18.726, "refractive_index": 2.068, "electronic_dielectric_constant": 4.123, "hse06_gap_between_levels_at_gamma_ev": 3.331, "failures": ["It gave no elastic constants. They came out unstable, which this method's noise can cause."], "structure_from_the_learned_potential": {"cubic_cell_side_angstrom": 10.877, "positions_angstrom": {"Ga": [[7.137, 6.713, 0.723], [8.276, 3.49, 1.535], [0.79, 3.234, 5.632], [2.798, 0.032, 2.134], [2.777, 8.732, 10.724], [7.818, 9.367, 6.292], [5.336, 8.013, 9.599], [1.349, 8.327, 2.432], [0.235, 10.552, 9.954], [9.396, 6.702, 2.184], [3.396, 2.848, 4.038], [0.695, 2.493, 9.325], [9.803, 9.401, 4.067], [3.866, 6.84, 1.52], [0.305, 3.812, 2.593]], "In": [[6.43, 8.503, 3.298], [10.504, 4.927, 10.385], [1.357, 5.779, 7.472], [8.979, 3.796, 7.211], [3.066, 3.332, 0.848], [3.454, 2.842, 7.6], [10.447, 0.723, 6.764], [4.804, 0.449, 5.267], [6.848, 0.946, 7.739]], "O": [[2.166, 1.626, 8.748], [6.406, 3.319, 0.779], [4.083, 5.028, 1.416], [8.706, 8.161, 7.352], [4.775, 1.166, 8.023], [1.405, 6.849, 5.449], [7.419, 5.235, 6.899], [9.392, 0.165, 3.379], [4.087, 3.002, 9.942], [2.713, 7.146, 2.963], [8.062, 1.05, 1.028], [10.628, 4.804, 6.225], [9.147, 3.474, 10.838], [5.914, 7.523, 7.921], [3.297, 10.054, 6.005], [2.674, 1.278, 0.801], [1.581, 3.415, 3.884], [1.383, 7.79, 0.663], [4.398, 2.491, 5.589], [1.096, 4.043, 0.987], [3.94, 7.273, 10.569], [8.063, 7.972, 1.877], [8.41, 0.272, 6.279], [7.157, 2.582, 6.009], [1.31, 10.093, 2.966], [4.559, 2.768, 2.55], [3.263, 0.855, 3.754], [5.048, 4.257, 7.768], [7.221, 2.851, 3.046], [6.616, 5.158, 4.334], [10.868, 9.691, 5.57], [4.151, 4.751, 4.356], [0.653, 7.409, 8.548], [4.283, 9.435, 9.016], [7.353, 2.774, 8.738], [8.099, 8.719, 4.595], [2.021, 10.171, 9.979], [9.318, 5.396, 8.673], [2.255, 4.135, 6.516], [1.352, 1.476, 5.971], [3.531, 9.357, 1.443], [4.896, 7.972, 4.844], [9.805, 2.502, 5.499], [6.638, 5.734, 10.018], [7.793, 5.316, 1.85], [9.73, 2.684, 2.615], [1.144, 4.29, 9.147], [7.807, 0.035, 9.402], [3.421, 6.957, 6.893], [10.285, 5.351, 3.079], [6.09, 10.012, 6.578], [5.302, 0.734, 0.131], [9.653, 6.583, 0.343], [10.784, 1.333, 10.684], [6.456, 10.014, 1.829], [9.925, 9.558, 0.146], [10.531, 7.93, 3.176], [10.637, 10.233, 8.264], [10.053, 2.269, 8.254], [6.419, 0.604, 3.977], [5.665, 6.878, 2.057], [6.999, 8.208, 10.346]], "Zn": [[10.792, 6.052, 4.721], [1.757, 10.694, 4.935], [10.76, 7.847, 10.281], [10.737, 8.584, 7.241], [10.023, 0.979, 1.67], [8.732, 1.796, 9.916]], "Zr": [[5.934, 3.829, 9.671], [6.132, 1.256, 1.876], [4.425, 8.674, 6.925], [3.749, 0.628, 9.781], [7.876, 9.929, 0.3], [8.28, 1.665, 4.383], [7.771, 6.595, 8.284], [5.8, 4.583, 2.627], [5.91, 4.165, 5.889], [3.337, 6.547, 4.879]]}}, "structure_relaxed_by_dft": {"cubic_cell_side_angstrom": 10.72, "positions_angstrom": {"Ga": [[6.94, 6.734, 0.753], [8.089, 3.307, 1.438], [0.73, 3.262, 5.437], [2.759, 10.577, 2.083], [2.344, 8.089, 9.875], [7.776, 9.179, 6.343], [5.212, 7.754, 9.383], [1.32, 8.214, 2.31], [0.393, 10.447, 9.848], [9.15, 6.598, 2.087], [3.32, 2.8, 3.983], [0.775, 2.552, 9.399], [9.579, 9.234, 4.038], [3.649, 6.916, 1.641], [0.255, 3.637, 2.429]], "In": [[6.269, 8.47, 3.317], [10.535, 5.043, 10.328], [0.972, 5.675, 7.44], [8.839, 3.716, 7.064], [3.188, 3.299, 0.814], [3.202, 2.79, 7.405], [10.346, 0.759, 6.748], [4.735, 0.478, 5.32], [6.79, 0.946, 7.647]], "O": [[2.169, 1.53, 8.811], [6.214, 3.299, 0.708], [3.941, 5.071, 1.5], [8.818, 8.079, 7.39], [4.686, 1.108, 7.74], [0.998, 7.027, 5.743], [7.272, 5.125, 7.135], [8.994, 0.025, 3.258], [4.126, 2.842, 9.78], [2.294, 6.753, 3.165], [7.831, 1.183, 1.014], [10.313, 4.732, 5.891], [9.111, 3.587, 10.664], [5.995, 7.409, 7.716], [3.243, 9.88, 5.955], [3.543, 1.056, 0.934], [1.543, 3.324, 3.721], [1.218, 7.38, 0.62], [4.33, 2.51, 5.511], [1.145, 3.699, 0.827], [3.826, 7.111, 10.416], [7.893, 7.984, 1.876], [8.341, 0.246, 6.187], [7.107, 2.586, 5.932], [0.969, 10.148, 2.407], [4.47, 2.808, 2.542], [3.106, 0.788, 3.723], [4.798, 4.208, 7.645], [7.016, 2.849, 3.002], [6.629, 5.199, 4.368], [0.09, 9.762, 5.358], [4.179, 4.709, 4.337], [0.963, 7.47, 8.714], [4.067, 9.132, 8.758], [7.315, 2.761, 8.629], [7.954, 8.455, 4.651], [2.116, 9.9, 10.278], [9.6, 5.476, 8.386], [2.185, 4.37, 6.214], [1.531, 1.686, 6.108], [3.217, 8.782, 2.013], [4.682, 7.657, 4.766], [9.747, 2.31, 5.344], [6.471, 5.738, 9.9], [7.651, 5.265, 1.821], [9.562, 2.493, 2.553], [1.328, 4.308, 9.04], [8.015, 0.075, 9.096], [3.266, 6.841, 6.927], [10.258, 5.286, 2.802], [6.044, 9.84, 6.51], [5.698, 0.382, 10.382], [9.212, 6.557, 0.133], [0.01, 1.341, 10.633], [6.076, 9.905, 1.774], [9.713, 9.62, 0.163], [10.334, 7.799, 3.138], [0.193, 10.063, 8.099], [10.048, 2.351, 8.173], [6.224, 0.587, 3.881], [5.518, 6.862, 2.078], [6.877, 8.161, 10.111]], "Zn": [[10.592, 6.141, 4.495], [1.777, 10.695, 4.97], [10.361, 7.942, 10.223], [0.225, 8.466, 6.977], [10.125, 0.631, 1.758], [8.744, 1.835, 9.793]], "Zr": [[5.845, 3.843, 9.419], [5.804, 1.266, 1.751], [4.423, 8.424, 6.689], [3.858, 0.435, 9.558], [7.559, 9.984, 0.199], [8.123, 1.605, 4.234], [7.843, 6.587, 8.382], [5.71, 4.648, 2.655], [5.836, 4.182, 5.846], [3.033, 6.254, 4.995]]}}, "run_times": ["melt and quench on the learned potential PET-MAD-S 1.6 (with VASP's single points, to correct its pressure), 6 runs (99 to 104 atoms): 2,486 to 3,972 s each on 16 vCPUs (AMD EPYC, Intel Xeon).", "r²SCAN+rVV10 relaxation in VASP, 6 runs (99 to 104 atoms): 819 to 8,417 s each on 16 vCPUs (AMD EPYC, Intel Xeon).", "r²SCAN response to a field in VASP, 4 runs (99 to 104 atoms): 1,521 to 2,799 s each on 16 vCPUs (AMD EPYC, Intel Xeon).", "r²SCAN+rVV10 force constants in VASP, 4 runs (99 to 104 atoms): 1,453 to 2,635 s each on 16 vCPUs (Intel Xeon).", "r²SCAN+rVV10 elastic constants in VASP, 5 runs (99 to 104 atoms): 2,441 to 3,630 s each on 16 vCPUs (AMD EPYC, Intel Xeon).", "HSE06 levels in VASP, 4 runs (99 to 104 atoms): 418 to 600 s each on 16 vCPUs (AMD EPYC, Intel Xeon).", "r²SCAN optical spectrum in VASP, 4 runs (99 to 104 atoms): 1,870 to 2,222 s each on 16 vCPUs (AMD EPYC, Intel Xeon).", "r²SCAN+rVV10 elastic constants in VASP, with no result: 4,423 s on 16 vCPUs (Intel Xeon).", "r²SCAN response to a field in VASP (again, by damped steps, as the Born charges had missed their sum rule) (104 atoms): 7,471 s on 16 vCPUs (AMD EPYC)."]}